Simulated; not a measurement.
{"formula": "RbLiMoO4", "space_group": "Cc", "property": "point defect", "of": {"defect": "Mo vacancy"}, "method": {"name": "r²SCAN supercell at one k-point, searched from several starting structures in PBEsol, corrected for its size, and set against HSE06's band edges", "program": "VASP 6.6.1, with our DFT code for the band edges and the permittivity, and pydefect 0.10.1 for the correction"}, "notes": ["Charges from +2 to −6 were calculated, in a supercell of 56 atoms whose images lie 11.2 Å apart. There, at one mean-value k-point, away from Γ, VASP relaxed 40 defect structures with PBEsol, and then, with r²SCAN, the best at each charge that the defect held. A relaxation stops, often at its first step in the second functional, once it is predicted to gain under 4 meV more in the first or 8 meV in the second, and that gain is counted. One that runs out of steps may have up to 50 meV left. The size correction (after Kumagai and Oba) uses a static permittivity of 4.9 to 5.7 by axis.", "Only the nearest neighbours are listed, so longer bonds may be left out.", "The remaining notes are on the crystal's structure and ground state.", "In a wide-gap oxide of Ti, V, Nb, Ta, Mo or W, the gap in r²SCAN is typically 0 to 15% below the measured edge of absorption, by our tests."], "caution": "Some of these results are doubtful; see the notes after them.", "values": {"stable_charges": null, "transition_levels": null, "formation_energy_with_fermi_level_at_valence_band_top_eV": null, "formation_energy_with_fermi_level_in_mid_gap_eV": null}, "structure": {"cell": {"a": 9.717, "b": 5.668, "c": 10.034, "beta": 111.07}, "sites": [["Rb", "4a", 0, 0.2187, 0], ["Li", "4a", 0.1194, 0.2407, 0.3708], ["Mo", "4a", 0.2444, 0.2499, 0.7468], ["O", "4a", 0.1152, 0.0594, 0.7783], ["O", "4a", 0.2022, 0.4546, 0.2739], ["O", "4a", 0.236, 0.2118, 0.5693], ["O", "4a", 0.4243, 0.1851, 0.8661]], "relaxed_in": "r²SCAN", "starting_structure": "a calculated one from the Materials Project"}, "ground_state": {"method": "r²SCAN", "program": "our DFT code", "energy_above_hull_meV_per_atom": 0, "magnetic_order": "none"}, "notes_on_the_results": {"notes": ["The band edges are HSE06's, by our DFT code, 6.1 eV apart. Aligned by the mean electrostatic potential, HSE06's valence-band top lies 0.71 eV below r²SCAN's, and its conduction-band bottom 0.38 eV above r²SCAN's, whose gap is 5.04 eV with the supercell's settings. Unless it is said below, a deep level stays put while those edges move, so its depth changes by that edge's shift.", "The defect's levels aren't settled, since at a charge of −2, −3, −4 and −6 the whole cell rearranged. Started from the same rearrangement, the perfect supercell gains nothing that matters in PBEsol, so the rearrangement is the defect's own, and reaches too far for this cell.", "The study goes on without counting those runs of the defect, so none of the numbers below is settled. That leaves no calculated state at a charge of −3, −4 and −6, though one there may be stable. It may lie far lower, so any formation energy below may be far too high, and any charge beyond those that were calculated is a guess. As the Fermi level rises through the gap, the defect's charge goes from +2 to +1, then 0, then −1, then −2. (+2/+1) lies 0.35 eV above the valence-band top and 5.79 eV below the conduction-band bottom. (+1/0) lies 3.34 eV above the valence-band top and 2.80 eV below the conduction-band bottom. (0/−1) lies 4.85 eV above the valence-band top and 1.29 eV below the conduction-band bottom. (−1/−2) lies 5.74 eV above the valence-band top and 0.40 eV below the conduction-band bottom.", "At a charge of −2, one O atom nearby moves 2.1 Å, into the empty site, and then has 2 O at 1.48 Å, while one other O atom moves 1.1 Å towards the site. At a charge of −1, with one unpaired electron and 65% of the atoms' spin on one O, one O atom nearby moves 2.1 Å, into the empty site, and then has 2 O at 1.44 Å. At a charge of 0, one O atom nearby moves 1.7 Å, into the empty site, and then has 2 O at 1.41 to 1.57 Å, while one other O atom moves 1.5 Å towards the site, and 4 atoms have between them formed 3 O–O bonds of 1.40 to 1.57 Å. At a charge of +1, with one unpaired electron and 98% of the atoms' spin on four O, one O atom nearby moves 2.4 Å, into the empty site, and then has 1 O at 1.30 Å, while one other O atom moves 2.0 Å, and 4 atoms have between them formed 2 O–O bonds of 1.31 Å. At a charge of +2, one O atom nearby moves 2.3 Å, into the empty site, and then has 1 O at 1.25 Å, while one other O atom moves 2.1 Å, and 4 atoms have between them formed 2 O–O bonds of 1.25 Å.", "Formation energy, not settled: 5.72 eV with the Fermi level in mid-gap (2.30 eV at the valence-band top and 4.30 eV at the conduction-band bottom), under the conditions of growth that favour the defect most, with a chemical potential, counted from the element at 0 K, of −6.73 eV for Mo, in equilibrium with O₂ gas at 1000 K and 1 bar, solid Rb₂MoO₄ from the Materials Project and solid Li₄MoO₅. Under the conditions that favour it least, it costs 6.35 eV more.", "At a charge of 0 the defect can capture a hole from the valence-band top, which frees 3.34 eV. Its luminescence isn't settled, since the run at a charge of +1 with the atoms held didn't finish.", "At a charge of −2, −3, −4 and −6 at least one starting structure didn't settle, or rearranged the whole cell, and is left out. At a charge of −4 or above, the vacancy's holes can bond the anions around it in many ways. So further starting structures brought those anions together, or moved one towards the empty site. The most promising new structures, if any, were also relaxed in r²SCAN, and count where it finds them clearly lower. A still lower one isn't ruled out.", "These further numbers aren't settled. States at a charge of −2, −3, −4 and −6 aren't counted, since the whole cell rearranged. If they are counted, then by r²SCAN's own states, at +2, +1, 0, −1, −2, −3, −4 and −6, (0/−2) lies 2.42 eV below the conduction-band bottom, (−2/−4) lies 0.07 eV below the conduction-band bottom, the uncounted state at a charge of −3 misses being stable by 1.96 eV and the uncounted state at a charge of −6 misses being stable by 0.33 eV."], "on_the_method": {"known_error": "This sort of defect wasn't checked systematically, but donors' levels deeper than 0.1 eV were 0.4 eV from measured ones on average, and anion vacancies' 0.6 eV; formation energies were 0.5 eV off for Schottky and Frenkel pairs, nearly all in halides, and a like calculation of neutral oxygen vacancies was 0.8 eV off."}}, "run_times": {"this_property": ["Our DFT code, r²SCAN single point (14 atoms, 32 k-points): 12 s on 4 vCPUs (Intel Xeon).", "Our DFT code, HSE06 single point with band energies (14 atoms, 24 k-points, bands at 2 k-points): 59 s on 16 vCPUs (Intel Xeon).", "Our DFT code, r²SCAN single point with band energies (14 atoms, 75 k-points, bands at 4 k-points): 20 s on 4 vCPUs (Intel Xeon).", "Our DFT code, r²SCAN DFPT Γ-point phonons, permittivity and Born charges with their ground state (14 atoms, 32 k-points, further k-points of its own for the field's response): 32 s on 16 vCPUs (AMD EPYC).", "pydefect, finite-size charge corrections, 41 runs: 2 to 5 s each on 4 vCPUs, summing to 1.9 min.", "Its runs, timed or not, include those on the perfect crystal, and any on an element, but not those behind its hull of competing phases."]}}